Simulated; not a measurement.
{"formula": "LaMnFeSi2", "space_group": "I-4m2", "property": "band gap", "method": {"name": "HSE06, without phonons or spin–orbit coupling", "program": "dft", "known_error": "In our tests HSE06 closed several narrow gaps, of up to 0.3 eV, and an optical one of 0.75 eV. A zero can also be false where the real crystal has a lower symmetry."}, "notes": ["The remaining notes are on the crystal's structure and ground state.", "r²SCAN puts the magnetic metals Cr, Fe and Co too low in energy beside many of their compounds, so one that has been made can seem unstable, most of all where that element is among its competing phases.", "r²SCAN can give a metal moments that are too large, or that the real one lacks, and can choose the wrong order."], "caution": "The crystal's structure or ground state is in some doubt; see the notes after the results.", "structure": {"cell": {"a": 4.101, "c": 10.52}, "sites": [["La", "2a", 0, 0, 0], ["Mn", "2c", 0, 0.5, 0.25], ["Fe", "2d", 0, 0.5, 0.75], ["Si", "4e", 0, 0, 0.3786]], "relaxed_in": "r²SCAN", "starting_structure": "a calculated one from the Materials Project"}, "values": {"band_gap_eV": 0.0}, "ground_state": {"method": "r²SCAN", "program": "dft", "energy_above_hull_meV_per_atom": 24, "band_gap_eV": 0.0, "magnetic_order": "antiferromagnetic"}, "notes_on_the_results": {"notes": ["The valence and conduction bands overlap, by at least 0.05 eV.", "The remaining notes are on the crystal's structure and ground state.", "In its magnetic order, a distortion strains the crystal by up to 0.9% and shifts atoms by up to 0.05 Å, which is averaged out in the structure that is given."]}, "run_times": {"this_property": ["HSE06 single point with band energies (10 atoms, 100 k-points, bands at 11 k-points, spin-polarised): 83 s on 16 vCPUs (AMD EPYC).", "HSE06 single point (10 atoms, 100 k-points, spin-polarised): 38 s on 16 vCPUs (AMD EPYC).", "Together these used 32 vCPU-minutes."]}}